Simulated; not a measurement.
{"molecule": "B(NH2)3", "what": "The cross section and rate for the ionisation of triaminoborane by electrons, with its polarisability, in the gas", "formula": "H6BN3", "ligands": {"NH2": "amido"}, "about": "Each species is calculated as one molecule in vacuum, in its lowest form found. Molecules are chosen to fill series, and some have never been made.", "series": ["The ions of M(NH2)3, in the gas", "The ions of B(NH2)2X, in the gas", "The ions of BX3, in the gas", "The ions of BH₃₋ₙ(NH2)ₙ, in the gas", "The ions of BMe₃₋ₙ(NH2)ₙ, in the gas", "The ions of BF₃₋ₙ(NH2)ₙ, in the gas", "The ions of BCl₃₋ₙ(NH2)ₙ, in the gas", "The ions of B(NH2)ₙ, in the gas"], "method": {"structure": "The lowest form found of the neutral, a singlet, from starts that the learned potential OrbMol-v2 proposed. It was relaxed in ωB97X-D3(BJ), in PySCF.", "cross_section": "The binary-encounter-Bethe (BEB) model of Kim and Rudd (Phys. Rev. A 50, 3954), a formula with no fitted constant, on the binding and kinetic energies of Hartree–Fock orbitals from PySCF 2.15.1. Those are in def2-TZVP. The level with the largest share (100%) of the orbital that ωB97X-D3(BJ)'s ion lacks is moved to ωB97M-V's vertical ionisation energy, as is any that lies above that, and the others keep Hartree–Fock's energies, which are often too deep. The rates depend strongly on those levels, so they're rougher than the peak. It's the total over all the ions that a collision gives, but leaves out excitation followed by autoionisation. Orbitals of like energies are listed together.", "on_G₀W₀'s_levels": "The same sum, on ωB97X-D3(BJ)'s orbitals in that basis, with their binding energies from PySCF's G₀W₀ (density-fitted, by analytic continuation), and with no level moved. Each estimates a band of the photoelectron spectrum, without spin–orbit coupling, though beyond about 20 eV a real band often breaks up into satellites. Levels that DFT puts deeper than 40 eV only keep DFT's energies, and are marked so. A level's make-up is Löwdin's, in the free atoms' orbitals.", "dipole_and_polarisability": "ωB97M-V without its VV10 term, in PySCF, with all electrons in x2c-TZVPPall and diffuse functions. The polarisability is the electronic part alone, from the dipole in small static fields."}, "checks_against_measurements": ["On 13 measured peak cross sections of main-group molecules (etchants, CO2 and halides of Si, Ga, Ge and Sn), BEB on Hartree–Fock's levels is off by a mean of 1.54 Å² (20.6%), and it misses the limits that were set beforehand (20% in values, 50% in their differences, and 85% of those with the right sign). Its mean signed error is -9.8%, and its largest is 3.71 Å². Its differences between related molecules are 38% off, and 10 of the 11 that are clearly not zero have the right sign. On those 13, BEB on G₀W₀'s levels is off by 22.7%, and misses the limits too. On 7 more (alcohols, oxides of nitrogen and C2H2), which are too few to judge, the two are off by 12.5% and 20.6%, or 16.1% and 19.5% with a rough value for SiMe4.", "The rates, and the cross sections away from the peak, aren't checked.", "On 240 measured photoelectron bands up to 20 eV, of 50 small closed-shell molecules with no metal (matched in order), G₀W₀ is off by a mean of 0.24 eV (1.6%) and at most 1.0 eV, which passes the limit of 3% that was set beforehand. On 58 measured first bands of closed shells, many with heavy atoms, G₀W₀ is off by a mean of 0.15 eV (1.3%) and at most 0.5 eV, which passes the limit of 3% that was set beforehand. Radicals' aren't checked.", "On 16 measured polarisabilities (of hydrides, halides, three metallocenes and OsO4), ωB97M-V is off by a mean of 0.31 Å³ (3.6%), which passes the limit of 6% that was set beforehand, as do its trends. It had no case like this one, so this counts as unchecked."], "vertical_ionisation_energy_eV": {"ωB97M-V": 9.11, "PBE0-D3(BJ)": 8.84, "r²SCAN-D4": 8.62, "B2GP-PLYP-D3(BJ)": 9.08, "CCSD(T)": 9.21}, "Hartree–Fock_orbitals_[binding_eV,kinetic_eV,electrons]": [[10.1, 42.8, 4, "moved to the ionisation energy"], [12.9, 33.7, 2], [15.3, 43.6, 4], [16.7, 38.0, 2], [18.3, 34.3, 4], [19.2, 40.7, 2], [30.1, 51.1, 4], [31.6, 48.2, 2], [206.4, 296.6, 2], [422.1, 601.7, 6]], "BEB_cross_section_Å²": {"10 eV": 0.242, "12 eV": 0.807, "15 eV": 1.69, "20 eV": 3.49, "30 eV": 6.44, "50 eV": 9.07, "70 eV": 9.72, "100 eV": 9.57, "200 eV": 7.71, "500 eV": 4.58, "1000 eV": 2.79}, "its_peak": {"eV": 78, "Å²": 9.76}, "BEB_rate_coefficient_for_Maxwellian_electrons_m³_per_s": {"kT = 2 eV": {"value": 3.7e-16, "with_the_methods'_highest_and_lowest_ionisation_energies": [3.5e-16, 5.1e-16]}, "kT = 3 eV": {"value": 2.5e-15, "with_the_methods'_highest_and_lowest_ionisation_energies": [2.4e-15, 3.1e-15]}, "kT = 5 eV": {"value": 1.4e-14, "with_the_methods'_highest_and_lowest_ionisation_energies": [1.4e-14, 1.6e-14]}, "kT = 10 eV": {"value": 6.8e-14, "with_the_methods'_highest_and_lowest_ionisation_energies": [6.6e-14, 7.3e-14]}}, "on_G₀W₀'s_levels": {"G₀W₀_levels_[binding_eV,kinetic_eV,electrons,make-up]": [[9.3, 44.1, 4, "100% N 2p"], [12.0, 33.3, 2, "73% N 2p, 25% B 2p"], [14.3, 44.8, 4, "68% N 2p"], [15.9, 39.0, 2, "64% N 2p, 34% H 1s"], [17.3, 34.8, 4, "67% N 2p, 26% H 1s"], [17.8, 41.6, 2, "70% N 2p"], [26.3, 52.0, 4, "60% N 2s, 24% H 1s"], [27.5, 48.8, 2, "59% N 2s, 24% H 1s"], [185.9, 296.1, 2, "99% B 1s", "DFT's"], [390.9, 601.3, 6, "100% N 1s", "DFT's"]], "BEB_cross_section_Å²": {"10 eV": 0.185, "12 eV": 0.721, "15 eV": 1.75, "20 eV": 3.82, "30 eV": 7.01, "50 eV": 9.78, "70 eV": 10.4, "100 eV": 10.2, "200 eV": 8.21, "500 eV": 4.87, "1000 eV": 2.96}, "its_peak": {"eV": 76, "Å²": 10.5}, "BEB_rate_coefficient_for_Maxwellian_electrons_m³_per_s": {"kT = 2 eV": 3.5e-16, "kT = 3 eV": 2.5e-15, "kT = 5 eV": 1.5e-14, "kT = 10 eV": 7.3e-14}, "agreement": "Its first level, at 9.27 eV, is 2% above ωB97M-V's vertical ionisation energy. Its peak is 7% above that on Hartree–Fock's levels, and its rate at kT = 3 eV is 1% above theirs."}, "in_ωB97M-V": {"dipole_moment_D": 0.01, "mean_polarisability_Å³": 6.4}, "atoms_in_ωB97X-D3(BJ)_Å": "B 0.000 0.000 0.000; N 0.976 0.822 -0.649; H 1.946 0.826 -0.394; H 0.764 1.407 -1.436; N 0.383 -0.831 1.101; H 1.303 -0.819 1.501; H -0.272 -1.385 1.621; N -1.359 0.011 -0.450; H -1.668 0.536 -1.247; H -2.075 -0.562 -0.043", "run_times": ["ωB97X-D3(BJ) relaxations of a neutral species, with its vibrations, and its single points in four functionals and with spin–orbit coupling, and its ions at that structure, its Hartree–Fock orbitals and its dipole in small fields, in PySCF (10 atoms): 366 s on 4 vCPUs (AMD EPYC).", "ωB97X-D3(BJ) single points of a neutral and its cation, with the neutral's Hartree–Fock orbitals and G0W0 levels, in PySCF (10 atoms): 20 s on 4 vCPUs (AMD EPYC)."]}